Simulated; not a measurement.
{"material": "amorphous SiO₂/largely crystalline HfO₂ with an oxide layer of 75% Pm and 25% Mg", "family": "dipole layers between amorphous silica and largely crystalline hafnia", "design": {"dopant": "Pm", "codopant": "Mg", "share": 25}, "added_cations_1e14_per_cm2": {"Mg": 1.81, "Pm": 5.44}, "method": "Learned potentials made this structure. NEP89 quenched the two films, and PET-MAD relaxed them, and then, with every mass set to 25 u, melted the middle of the stack at 5000 K, held it at 3200 K for 4.5 ps, cooled it to 1400 K in 9 ps and then to 100 K, and relaxed it. r²SCAN in our DFT code at 500 eV (PAW, Γ point, dipole correction) then relaxed it for up to 12 steps, towards 0.12 eV/Å. Atoms tagged 0 stayed where the potentials put them, and those tagged 2 moved as one body. The undoped stacks' and crystalline oxides' values were calculated beforehand in our DFT code, with the same PAW files. A threshold shift is the vacuum step of a blank, which is the same stack with a layer of HfO₂, less this stack's. The learned potential is poor for open 4f shells, so it melted La in place of Pm, and only the DFT relaxation tells the two apart. There Pm is trivalent, with its 4f electrons held in the core, so their levels are left out of the gap.", "check_against_measurements": "This method missed its check: for six elements, differences between mean shifts were 0.32 V off, where 0.25 was allowed and predicting no change gives 0.44. That supports a large change's direction, and not its size. The other quantities are unchecked. No measured shift was compared for Pm.", "limits": "There is no silicon channel, gate metal or fixed charge, and the layer was put at the interface by hand. The potentials have no explicit long-range electrostatics. PET-MAD's energies favour large dipoles more than r²SCAN's do, so it probably exaggerates differences between layers. The slab's free faces can set its gap. The melt's height is fixed by an assumed volume for each oxide, which the added thickness mostly repeats.", "note": "This is one small glass. Its step scatters from glass to glass by 0.6 to 1.2 V, depending on the layer, so only the mean of many is a prediction. A state's shares are as our DFT code divides it among the atoms, and another division would give other shares.", "caution": "Some of these results are doubtful; see the notes after them.", "zero_of_the_shifts": "The blank only adds HfO₂ to HfO₂, which should shift nothing, yet its vacuum step lies 0.26 ± 0.05 V from that of the stack with no layer, for an unknown cause. So the zero of these shifts is unsure by about that much, and those from the blank were mostly more negative than the measured ones.", "threshold_shift_of_all_cells_V": {"mean": -0.619, "standard_error": 0.078, "cells": 128, "mean_from_the_stack_with_no_layer": -0.355}, "r2SCAN": {"vacuum_step_hafnia_less_silica_eV": -2.029, "slab_gap_eV": 3.881, "highest_filled_state_shares": {"O": 0.95, "Si": 0.03, "Hf": 0.01, "Pm": 0.01, "Mg": 0.0}, "lowest_empty_state_shares": {"O": 0.4, "Si": 0.0, "Hf": 0.6, "Pm": 0.0, "Mg": 0.0}, "threshold_shift_V": 0.123, "largest_force_left_eV_per_angstrom": 0.761, "dopants": {"Mg": {"effective_coordination_number": 4.28, "oxygen_bond_angstrom": 2.012, "share_of_its_oxygens_on_Si": 0.56, "share_of_its_oxygens_on_Hf": 0.67}, "Pm": {"effective_coordination_number": 4.9, "oxygen_bond_angstrom": 2.348, "share_of_its_oxygens_on_Si": 0.65, "share_of_its_oxygens_on_Hf": 0.54}}, "Si_O_Si_bridges": 38, "oxygens_on_one_Si": 20, "O_O_bonds": 0}, "structure_from_the_learned_potentials": {"cell_angstrom": [10.5, 10.5, 29.0], "elements": "O O O O O Si O Si O O O O Si O Si O Si O Si O O O O Si O Si Si Si O Si O O O Si O Si Si O Si Si O O Si O O Si O Si O O O O O O O Si Si O O O O Si O O O O O O Si O O Si O Hf O O O O Hf Hf O O Hf O O Hf O O Hf O Hf O O O O O Hf O Hf O O O O O O O Hf O O O Hf Hf Hf O O Hf O Hf Hf O O O Hf Hf Hf O O O O O O Hf Hf Hf O O Hf O O O O O O Hf Pm O Pm Mg Pm O Pm O O O Pm O O O O Pm Mg O O", "tags": "0001011101010110011000000001011011100000001011011100110001011111101111011222212112112211212122221211222212212112211212122211112221121112111112121111111111111111111", "positions_angstrom": [[1.98, 3.914, 7.884], [7.871, 2.614, 8.001], [5.545, 5.747, 6.506], [4.305, 9.102, 12.48], [4.013, 0.08, 5.925], [10.297, 1.663, 11.367], [5.262, 2.373, 10.384], [6.028, 2.262, 15.216], [9.98, 6.447, 5.124], [7.519, 2.898, 15.362], [4.756, 4.007, 8.273], [8.875, 1.687, 10.438], [0.583, 4.335, 8.613], [6.948, 9.639, 10.047], [3.756, 8.448, 11.115], [0.914, 9.46, 8.863], [7.845, 2.907, 6.386], [7.414, 10.193, 18.349], [1.96, 0.028, 9.493], [8.814, 4.104, 5.865], [8.344, 1.584, 5.551], [6.611, 7.559, 8.183], [1.002, 4.284, 5.47], [5.262, 9.753, 6.542], [1.362, 9.98, 6.349], [8.335, 0.04, 6.073], [10.143, 5.045, 5.964], [10.016, 1.104, 14.425], [5.351, 8.254, 5.918], [7.314, 4.796, 11.085], [7.129, 3.699, 12.274], [2.798, 0.661, 8.177], [0.2, 7.414, 14.633], [9.338, 6.885, 15.329], [3.509, 10.445, 14.736], [9.176, 7.733, 5.762], [5.084, 4.227, 6.704], [10.095, 8.07, 7.059], [2.203, 3.553, 6.296], [0.196, 9.522, 7.414], [6.27, 3.27, 6.136], [4.989, 9.603, 8.129], [2.313, 0.887, 15.26], [9.394, 0.018, 7.328], [9.449, 5.225, 15.624], [4.877, 3.848, 9.863], [2.123, 1.965, 5.99], [3.338, 5.551, 11.819], [6.029, 4.939, 10.155], [3.573, 4.527, 10.582], [6.756, 10.362, 6.413], [8.835, 9.25, 5.144], [8.964, 7.717, 16.681], [7.005, 9.427, 13.027], [10.26, 2.956, 8.786], [2.582, 0.539, 6.578], [6.294, 7.138, 6.635], [2.926, 9.677, 10.443], [7.734, 7.048, 5.954], [2.909, 7.089, 11.413], [8.483, 4.277, 10.06], [0.481, 4.788, 11.574], [0.205, 3.171, 11.769], [5.879, 1.242, 13.959], [1.019, 0.971, 10.517], [10.331, 5.324, 7.566], [4.925, 7.962, 10.135], [0.776, 5.092, 10.014], [8.76, 2.885, 9.298], [4.434, 5.542, 12.972], [3.7, 4.014, 5.887], [5.962, 8.737, 9.152], [8.04, 7.015, 14.342], [1.871, 7.339, 22.349], [5.369, 0.656, 23.876], [0.121, 0.97, 22.05], [5.368, 3.464, 23.814], [1.917, 4.726, 19.856], [8.872, 2.089, 22.344], [5.296, 9.576, 14.075], [4.787, 8.041, 15.247], [1.869, 0.657, 23.871], [3.65, 3.53, 19.658], [1.973, 0.148, 16.702], [5.373, 8.717, 23.822], [5.372, 7.34, 22.353], [5.293, 7.55, 20.243], [3.375, 7.558, 18.028], [3.622, 10.005, 23.448], [1.053, 0.536, 14.299], [0.123, 10.007, 23.446], [7.077, 7.347, 18.401], [3.621, 0.971, 22.056], [8.872, 5.904, 23.874], [5.366, 5.903, 23.876], [7.125, 8.748, 21.871], [1.417, 1.05, 18.437], [0.121, 6.223, 22.054], [8.879, 3.432, 16.717], [3.48, 4.587, 17.858], [1.87, 5.903, 23.869], [3.621, 6.224, 22.054], [1.867, 3.464, 23.809], [7.12, 6.224, 22.061], [2.456, 2.485, 15.424], [3.614, 3.493, 21.859], [0.118, 4.753, 23.438], [1.939, 7.475, 20.252], [0.121, 8.744, 21.868], [10.464, 2.472, 17.972], [0.034, 3.664, 19.745], [3.617, 4.753, 23.44], [5.37, 2.089, 22.347], [10.303, 10.234, 18.484], [5.447, 4.692, 19.511], [7.122, 10.006, 23.452], [5.539, 2.239, 20.134], [1.87, 2.088, 22.34], [6.912, 8.77, 19.716], [1.874, 8.715, 23.818], [8.87, 3.465, 23.812], [0.116, 3.494, 21.855], [1.858, 6.005, 18.279], [7.286, 3.751, 19.734], [0.346, 8.811, 19.763], [2.076, 10.01, 19.638], [7.119, 3.498, 21.861], [7.121, 0.974, 22.062], [8.873, 8.716, 23.826], [5.138, 3.657, 15.307], [8.911, 7.931, 20.077], [7.119, 4.754, 23.445], [5.918, 1.115, 18.429], [3.614, 8.661, 19.747], [8.857, 5.064, 20.016], [8.876, 0.658, 23.873], [8.979, 6.451, 18.435], [1.674, 2.248, 20.15], [10.104, 2.643, 15.033], [7.733, 4.929, 17.662], [3.544, 1.97, 18.338], [3.63, 8.747, 21.866], [0.368, 7.454, 18.313], [8.872, 7.343, 22.354], [2.457, 8.238, 15.652], [2.019, 6.013, 16.219], [6.458, 5.218, 13.898], [8.939, 9.783, 17.045], [8.677, 7.961, 12.376], [7.42, 2.498, 18.108], [6.659, 1.012, 11.56], [5.136, 9.965, 19.388], [8.899, 2.475, 20.293], [7.403, 6.253, 11.787], [1.088, 4.564, 14.708], [10.498, 4.977, 18.068], [9.111, 0.192, 15.354], [9.982, 5.723, 12.343], [1.912, 4.942, 12.436], [5.374, 6.074, 17.663], [3.83, 3.01, 16.645], [9.666, 0.984, 12.74], [5.442, 1.422, 16.508]]}, "structure_after_r2SCAN": {"cell_angstrom": [10.5, 10.5, 29.0], "elements": "O O O O O Si O Si O O O O Si O Si O Si O Si O O O O Si O Si Si Si O Si O O O Si O Si Si O Si Si O O Si O O Si O Si O O O O O O O Si Si O O O O Si O O O O O O Si O O Si O Hf O O O O Hf Hf O O Hf O O Hf O O Hf O Hf O O O O O Hf O Hf O O O O O O O Hf O O O Hf Hf Hf O O Hf O Hf Hf O O O Hf Hf Hf O O O O O O Hf Hf Hf O O Hf O O O O O O Hf Pm O Pm Mg Pm O Pm O O O Pm O O O O Pm Mg O O", "tags": "0001011101010110011000000001011011100000001011011100110001011111101111011222212112112211212122221211222212212112211212122211112221121112111112121111111111111111111", "positions_angstrom": [[1.98, 3.914, 7.884], [7.871, 2.614, 8.001], [5.545, 5.747, 6.506], [4.718, 9.114, 12.304], [4.013, 0.08, 5.925], [10.388, 1.604, 11.304], [5.328, 2.427, 10.374], [6.731, 2.097, 14.974], [9.98, 6.447, 5.124], [8.27, 2.53, 15.146], [4.756, 4.007, 8.273], [8.899, 1.646, 10.457], [0.583, 4.335, 8.613], [6.831, 9.679, 10.018], [3.844, 8.449, 11.087], [0.914, 9.46, 8.863], [7.845, 2.907, 6.386], [8.224, 9.881, 18.144], [2.006, -0.009, 9.473], [8.814, 4.104, 5.865], [8.344, 1.584, 5.551], [6.611, 7.559, 8.183], [1.002, 4.284, 5.47], [5.262, 9.753, 6.542], [1.362, 9.98, 6.349], [8.335, 0.04, 6.073], [10.143, 5.045, 5.964], [10.669, 0.925, 14.284], [5.351, 8.254, 5.918], [7.341, 4.857, 11.161], [7.075, 3.796, 12.357], [2.798, 0.661, 8.177], [0.282, 7.23, 14.096], [9.828, 6.5, 15.175], [4.136, 10.154, 14.731], [9.176, 7.733, 5.762], [5.084, 4.227, 6.704], [10.095, 8.07, 7.059], [2.203, 3.553, 6.296], [0.196, 9.522, 7.414], [6.27, 3.27, 6.136], [4.989, 9.603, 8.129], [2.909, 0.619, 15.113], [9.394, 0.018, 7.328], [10.315, 4.933, 15.538], [4.929, 3.907, 9.877], [2.123, 1.965, 5.99], [3.229, 5.548, 11.931], [6.098, 4.977, 10.147], [3.656, 4.582, 10.704], [6.756, 10.362, 6.413], [8.835, 9.25, 5.144], [9.805, 7.391, 16.549], [7.516, 9.334, 12.906], [10.26, 2.956, 8.786], [2.582, 0.539, 6.578], [6.294, 7.138, 6.635], [2.936, 9.677, 10.507], [7.734, 7.048, 5.954], [2.987, 7.141, 11.588], [8.461, 4.226, 10.109], [0.397, 4.71, 11.496], [0.247, 3.108, 11.686], [6.35, 1.118, 13.728], [1.09, 0.988, 10.416], [10.331, 5.324, 7.566], [4.853, 7.854, 9.994], [0.865, 5.072, 9.993], [8.762, 2.877, 9.307], [4.003, 5.352, 13.349], [3.7, 4.014, 5.887], [5.928, 8.71, 9.129], [8.298, 6.485, 14.568], [2.751, 6.993, 22.176], [6.249, 0.31, 23.704], [1.001, 0.623, 21.877], [6.248, 3.117, 23.642], [2.8, 4.4, 19.729], [9.752, 1.742, 22.171], [5.85, 9.418, 13.849], [5.484, 7.702, 14.887], [2.749, 0.31, 23.699], [4.474, 3.184, 19.498], [2.504, -0.148, 16.518], [6.253, 8.37, 23.65], [6.252, 6.994, 22.18], [6.162, 7.206, 20.048], [4.32, 7.286, 17.822], [4.502, 9.658, 23.275], [1.71, 0.389, 14.049], [1.003, 9.66, 23.273], [7.947, 7.082, 18.224], [4.501, 0.624, 21.884], [9.752, 5.557, 23.701], [6.246, 5.556, 23.703], [8.005, 8.402, 21.698], [2.168, 0.763, 18.299], [1.001, 5.876, 21.881], [9.597, 3.104, 16.453], [4.34, 4.319, 17.718], [2.75, 5.556, 23.697], [4.501, 5.877, 21.881], [2.747, 3.117, 23.636], [8.0, 5.878, 21.888], [3.179, 2.212, 15.319], [4.494, 3.146, 21.686], [0.998, 4.406, 23.266], [2.829, 7.131, 20.068], [1.001, 8.397, 21.695], [11.316, 2.245, 17.824], [0.893, 3.393, 19.587], [4.497, 4.407, 23.267], [6.25, 1.742, 22.174], [11.056, 9.991, 18.466], [6.3, 4.324, 19.462], [8.002, 9.66, 23.279], [6.408, 1.861, 19.95], [2.75, 1.742, 22.168], [7.773, 8.476, 19.53], [2.754, 8.368, 23.645], [9.75, 3.118, 23.64], [0.996, 3.148, 21.683], [2.72, 5.733, 18.16], [8.177, 3.38, 19.564], [1.206, 8.515, 19.602], [2.945, 9.674, 19.404], [7.999, 3.151, 21.688], [8.001, 0.627, 21.89], [9.753, 8.369, 23.653], [5.897, 3.512, 15.182], [9.783, 7.588, 19.908], [7.999, 4.407, 23.272], [6.737, 0.809, 18.203], [4.485, 8.358, 19.583], [9.709, 4.723, 19.861], [9.756, 0.311, 23.701], [9.853, 6.163, 18.259], [2.539, 1.919, 20.005], [10.882, 2.46, 14.882], [8.536, 4.617, 17.56], [4.355, 1.649, 18.165], [4.51, 8.4, 21.694], [1.262, 7.247, 18.116], [9.752, 6.996, 22.181], [3.412, 7.955, 15.705], [2.725, 5.838, 16.094], [6.291, 5.436, 13.821], [9.79, 9.476, 16.911], [9.01, 7.647, 12.596], [8.247, 2.163, 17.91], [6.718, 1.0, 11.36], [5.976, 9.638, 19.181], [9.772, 2.128, 20.121], [7.253, 6.327, 11.899], [1.982, 4.273, 14.679], [11.416, 4.772, 18.007], [9.86, 0.05, 15.33], [9.698, 5.567, 11.996], [1.74, 4.984, 12.425], [6.288, 5.696, 17.758], [4.629, 2.714, 16.495], [10.07, 0.854, 12.72], [6.202, 1.225, 16.297]]}, "notes_on_the_results": {"known_limit": "Where our DFT code holds a lanthanide's 4f shell in the core, it uses pslibrary's PAW files with an added f projector. That projector was set by agreement with VASP, so a repeat in VASP isn't wholly independent. "}, "run_times": ["melt and quench of 2 cells with the learned potential PET-MAD, 64 runs (163 atoms): 2,687 to 6,973 s each on 4 vCPUs (AMD EPYC, Intel Xeon).", "r²SCAN relaxation in our DFT code, 128 runs (163 atoms): 160 to 1,145 s each on 16 vCPUs (AMD EPYC, Intel Xeon).", "HSE06 single point in our DFT code, 4 runs (163 atoms): 549 to 961 s each on 16 vCPUs (AMD EPYC, Intel Xeon)."]}